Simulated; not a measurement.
{"formula": "HfTiNb2", "space_group": "F-43m", "property": "orbital make-up of the electronic states", "method": {"name": "r²SCAN, with Löwdin's projections of the states", "program": "our DFT code", "known_error": "In our tests on 61 crystals, our DFT code and VASP agreed within 0.05 eV on a centre and 1 point on a share nine times in ten, but another choice of orbitals often changes a share by 10 to 60% of itself, and typically moves a centre by 0.1 eV, or by 0.3 for an early metal's d and 0.7 for a metal's p."}, "notes": ["Our DFT code projects the states on free atoms' orbitals, made orthogonal by Löwdin's method, and our own script averages over energy, so counts and shares are approximate.", "A shell's centre is the mean energy of the middle 80% of its filled states, over all its element's atoms, and its marks are the means around their 10% and 90% points. Its count includes its share of the bonds, so a formally empty shell has one too.", "Energies are from the Fermi level, and states are counted down to −17 eV. A shell may have gaps between its marks, so its centre is a mean and needn't be a level. Weight in a distant band can pull a mark far out, and the centre too.", "Densities of states are of both spins, and are converged to about 5%, except beside narrow peaks and in dips. Those at the Fermi level are averaged over about 0.1 eV, so beside a steep edge they take in its tail.", "The rest of the states lies in shells that aren't named, such as most elements' outer s, or in no orbital, as between the atoms. Most metals' empty p shells aren't projected on, so their neighbours' counts and shares take in part of that weight.", "These states are calculated without spin–orbit coupling, which would split Hf 5d.", "The remaining notes are on the crystal's structure and ground state.", "r²SCAN can give a metal moments that are too large, or that the real one lacks, and can choose the wrong order."], "values": {"filled_shells": {"Hf 5d": {"electrons_per_atom": 3.1, "centre_eV": -1.59, "lower_mark_eV": -3.1, "upper_mark_eV": -0.3}, "Ti 3d": {"electrons_per_atom": 2.8, "centre_eV": -1.25, "lower_mark_eV": -2.8, "upper_mark_eV": -0.2}, "Nb 4d": {"electrons_per_atom": 4.4, "centre_eV": -1.55, "lower_mark_eV": -3.1, "upper_mark_eV": -0.4}}, "states_at_the_fermi_level_per_eV_per_atom": 1.19, "mean_states_per_eV_per_atom_in_ranges_from_the_fermi_level": {"−1.5 to 0 eV": 1.48, "−0.3 to 0 eV": 1.29, "0 to 0.3 eV": 1.3, "0 to 1.5 eV": 0.94}, "shares_at_the_fermi_level_percent": {"Nb 4d": 43, "Ti 3d": 22, "Hf 5d": 19, "the rest": 16}, "states_at_the_fermi_level_per_eV_per_atom_of_its_element": {"Hf 5d": 0.9, "Ti 3d": 1.05, "Nb 4d": 1.03}}, "structure": {"cell": {"a": 6.719}, "sites": [["Hf", "4a", 0, 0, 0], ["Ti", "4c", 0.25, 0.25, 0.25], ["Nb", "4b", 0.5, 0.5, 0.5], ["Nb", "4d", 0.75, 0.75, 0.75]], "relaxed_in": "r²SCAN", "starting_structure": "a calculated one from the Open Quantum Materials Database"}, "ground_state": {"method": "r²SCAN", "program": "our DFT code", "energy_above_hull_meV_per_atom": 79, "magnetic_order": "ferromagnetic"}, "notes_on_the_results": {"notes": ["Within 1.5 eV of the Fermi level the density of states, per eV and atom and averaged over about 0.1 eV, is highest (2.36) at −1.15 eV. It stays above half of that from −1.33 to +0.03 eV. Within 1.5 eV of the Fermi level it is lowest (0.44) at the upper end of that range."]}, "run_times": {"this_property": ["Our DFT code, r²SCAN single point with density of states (4 atoms, 9×9×9 k-mesh, 17×17×17 k-mesh for the density of states, spin-polarised): 92 s on 4 vCPUs (Intel Xeon)."]}}